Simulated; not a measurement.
{"formula": "ScMnCu4In2", "space_group": "P4/mmm", "property": "magnetic moments under pressure", "method": {"name": "r²SCAN, from cells of slightly less and more volume with the shape and atoms relaxed, at 0 K", "program": "dft", "known_error": "In our tests of r²SCAN on three strongly magnetic metals, the net moment's fall with pressure was within 12% of the measured one in two of them, but three times too small in YFe₂, and in 29 crystals whose d ln m/d ln V was 1 or more, another meta-GGA found no magnetic order in half, and typically differed by a factor of two in the rest."}, "notes": ["The remaining notes are on the crystal's structure and ground state.", "r²SCAN can give a metal moments that are too large, or that the real one lacks, and can choose the wrong order."], "structure": {"cell": {"a": 4.452, "c": 6.247}, "sites": [["Sc", "1a", 0, 0, 0], ["Mn", "1d", 0.5, 0.5, 0.5], ["Cu", "4i", 0, 0.5, 0.2616], ["In", "1b", 0, 0, 0.5], ["In", "1c", 0.5, 0.5, 0]], "relaxed_in": "r²SCAN", "starting_structure": "a calculated one from the Open Quantum Materials Database"}, "values": {"log_moment_slope_with_log_volume": 0.35, "hydrostatic_bulk_modulus_GPa": 108}, "ground_state": {"method": "r²SCAN", "program": "dft", "energy_above_hull_meV_per_atom": 70, "magnetic_order": "ferromagnetic"}, "notes_on_the_results": {"notes": ["With 2% less and more volume (steps of 0.02 in ln V), and the shape and atoms relaxed, in the same magnetic order, the pressure changes by +2.26 and −2.05 GPa, which is a bulk modulus of 108 GPa. Each 1% of volume changes a by 0.33% and c by 0.34%.", "The integral of the spin density's size, which is 0.60 μB per atom, changes by −0.72% when squeezed and by +0.69% when stretched, so d ln m/d ln V is 0.35. The net moment changes by −0.025 and +0.026 μB per formula unit."]}, "run_times": {"this_property": ["r²SCAN relaxation in a fixed cell, 5 runs (8 atoms, 720 k-points, spin-polarised): from 10 s to 42 s (both of those: 1 step) on 16 vCPUs (Intel Xeon), summing to 2.0 min."]}}